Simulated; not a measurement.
{"formula": "ZrGeO4", "space_group": "I4_1/a", "property": "relaxed structure and ground state", "method": {"name": "revPBE", "program": "dft", "in_general": "The crystal is relaxed with density functional theory in a plane-wave PAW code, using revPBE, a GGA functional, with spin. DFT starts from a learned potential's guess (PET-MAD or PET-OMat) where that lies near the starting structure, and from the starting structure too where the guess goes far. A few collinear magnetic orders are tried wherever a moment survives, and the relaxation keeps the starting symmetry unless such an order lowers it. All this is at 0 K, for perfectly ordered crystals, without zero-point energy, spin–orbit coupling, a Hubbard U or long-range dispersion forces."}, "structure": {"origin_choice": 2, "cell": {"a": 4.933, "c": 10.791}, "sites": [["Zr", "4a", 0, 0.25, 0.125], ["Ge", "4b", 0, 0.25, 0.625], ["O", "16f", 0.1749, 0.0178, 0.2941]], "relaxed_in": "revPBE", "starting_structure": "a measured one from the Crystallography Open Database", "before_relaxation": {"space_group": "I4_1/a", "origin_choice": 2, "cell": {"a": 4.866, "c": 10.55}, "sites": [["Zr", "4a", 0, 0.25, 0.125], ["Ge", "4b", 0, 0.25, 0.625], ["O", "16f", 0.1726, 0.0164, 0.2928]]}}, "values": {"volume_Å3_per_atom": 10.94, "density_g_per_cm3": 5.76, "formation_energy_eV_per_atom": -2.334, "band_gap_eV": 3.74, "least_direct_gap_eV": 3.87, "magnetic_order": "none"}, "measured": ["Measured at an unlisted temperature: a = 4.866 Å and c = 10.550 Å (Ennaciri et al., Materials Research Bulletin 19, 793, 1984; COD 1542115). The relaxed volume is 5.1% larger. In the measured cell, the relaxed fractional coordinates put every atom within 0.02 Å of its measured place."], "notes_on_the_results": {"notes": ["Relaxed ZrGeO₄: space group I4_1/a, 12 atoms in the primitive cell, 10.94 Å³ per atom, 5.76 g/cm³", "Neighbours: Zr has 8 O (4 at 2.16 and 4 at 2.32 Å) [ZrO₈ triangular dodecahedron]. Ge has 4 O at 1.80 Å [GeO₄ tetrahedron, angles 104 to 122°]. O has 1 Ge at 1.80 Å and 2 Zr at 2.16 and 2.32 Å. The shortest Zr–Ge distance is 3.49 Å, Zr–Zr 3.66 Å and Ge–Ge 3.66 Å.", "Formation energy: −2.334 eV per atom, from hcp Zr (space group P6_3/mmc), Ge (space group Fd-3m) and O₂ molecules.", "Magnetism: no moments survive from a start with parallel spins.", "Band gap (revPBE): 3.74 eV, indirect, from Γ to a point near k = (0.57, 0.12, 0.03). The least direct gap is 3.87 eV, at a point near k = (0.58, 0.1, 0.02). Here k is in the reciprocal axes of the conventional cell."]}, "run_times": {"this_calculation": ["revPBE single point, 2 runs (12 atoms): 9 s (75 k-points, spin-polarised) and 20 s (288 k-points) on 4 vCPUs (Intel Xeon).", "revPBE relaxation (12 atoms, 75 k-points, 6 steps): 17 s on 4 vCPUs (Intel Xeon).", "revPBE single point with band energies, 3 runs (12 atoms, 75 k-points): from 7 s (bands at 19 k-points) to 16 s (bands at 81 k-points) on 4 vCPUs (Intel Xeon), summing to 32 s.", "Together these used 5.2 vCPU-minutes."]}}